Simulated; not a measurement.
{"material": "amorphous Al₀.₇Y₀.₃O₁.₅ on monolayer WSe₂", "family": "amorphous insulators on monolayer channels", "design": {"channel": "WSe2", "host": "Al", "guest": "Y", "share": 0.3, "nitrogen": 0}, "what": "one periodic stack of amorphous Al₀.₇Y₀.₃O₁.₅ and monolayer WSe₂, with two interfaces", "formula": "Al38W12Y16H8O85Se24", "method": "A stack is periodic, with one perfect trigonal prismatic sheet of 12 formula units between the two faces of a film of the insulator. The film was melted and quenched alone by the learned potential PET-MAD, with every mass set to 25 u, and four hydrogens on each face, which extra anions balance (two H₂O in an oxide). Restraints kept it within 21 Å, the anions apart, and each hydrogen on an anion near its face. That potential, with D3's dispersion, laid the sheet on the film and set the stack's height. Then r²SCAN+rVV10 relaxed its atoms for up to about eight steps at Γ, and r²SCAN at one other k-point lined up the sheet and the film's middle by the potentials at their atoms. The insulator's edges are medians over 6 cells of the glass alone, which PET-MAD quenched and r²SCAN relaxed. They are from PBE0 with 1/ε∞ of exact exchange, in one snapshot of PET-MAD's zero-point and 300 K vibrations. The sheet is cut from the 2H crystal, as r²SCAN+rVV10 relaxes that. Its edges are the free sheet's in HSE06, each moved as spin–orbit coupling moves r²SCAN's. The code is our DFT code, but for the crystal, the spin–orbit shifts and the glass's ε∞, which are VASP's.", "check_against_measurements": {"summary": "This method failed its check, against 20 barriers for holes by photoemission on MoS₂ and WS₂ of one or more layers. A change of insulator was 1.31 eV off (root mean square), where 0.5 was allowed and predicting no change gives 1.28. The values were 1.0 eV off, and the worst, one each of TiO₂ and ZnO, 2.5 eV. Three changes of channel on silica were 0.95 eV off, against 0.57. Six conduction edges by internal photoemission were from 0.4 eV too low to 1.4 eV too high. These figures are from before hydrogen was tethered to the anions in the melt. The channel's gap, which the barrier for electrons subtracts, is unchecked, as are the density, the permittivity and the bonds.", "properties": {}}, "caveats": ["The barriers rest on the dipoles of the film's faces, which the potential and the assumed amount of hydrogen set, and the standard errors leave that out. The potential feels no long-range field, and nothing keeps a film unpolarised. So a stack's barriers are for the film's middle, between faces whose own can differ by 2 eV. An insulator that is grown on a sheet may meet it quite differently, and its screening of the sheet's gap isn't included.", "A stack has a gap if r²SCAN gives it over 0.3 eV at its one k-point. The others are averaged in, and the mean is unsound if they are the majority.", "By our own rule, a cell is partly crystallised if its cations' strongest Bragg peak is over half a perfect crystal's. Glassy ones have 0.15 to 0.4 of it, and some lie between.", "The hybrid's gaps of these glasses can miss those of real films by about 2 eV either way. Silica's is 9.9 eV against a measured 8.9 (Afanas'ev and Stesmans, 2000).", "The quick quench leaves defects in some films, such as molecules of water, or silicon with under four anions."], "this_stack": {"electron_barrier_ev": 1.515, "hole_barrier_ev": 3.297, "r2scan_gap_at_one_k_point_ev": 2.278}, "mean_of_all_stacks": {"electron_barrier_ev": 1.811, "hole_barrier_ev": 3.004, "percent_with_a_gap": 100.0}, "partly_crystallised": false, "strongest_bragg_peak_of_the_cations": 0.164, "closest_pair_across_without_hydrogen": {"atoms": "Se–O", "angstrom": 2.92}, "hydrogens_on_no_anion": 0, "oxygens_with_two_or_more_hydrogens": 0, "quench_ps": 14.7, "structure_from_learned_potential": {"lattice_angstrom": [[11.424, 0.0, 0.0], [-5.712, 9.894, 0.0], [0.0, 0.0, 26.449]], "sites_fractional": [["W", 0.1754, 0.6903, 0.0523], ["Se", 0.8418, 0.3556, 0.9913], ["Se", 0.8411, 0.3578, 0.1167], ["W", 0.341, 0.0226, 0.0534], ["Se", 0.0071, 0.689, 0.9893], ["Se", 0.0082, 0.6928, 0.1132], ["W", 0.1744, 0.1903, 0.0534], ["Se", 0.8395, 0.8565, 0.9897], ["Se", 0.8422, 0.8568, 0.1158], ["W", 0.3411, 0.5235, 0.0536], ["Se", 0.0075, 0.1903, 0.991], ["Se", 0.0071, 0.1889, 0.1165], ["W", 0.5075, 0.8559, 0.0534], ["Se", 0.1741, 0.5217, 0.9904], ["Se", 0.1745, 0.5249, 0.1163], ["W", 0.5077, 0.3574, 0.0539], ["Se", 0.1761, 0.0248, 0.9901], ["Se", 0.1732, 0.0224, 0.1153], ["W", 0.6739, 0.6904, 0.0536], ["Se", 0.3416, 0.3569, 0.9907], ["Se", 0.3405, 0.3566, 0.1165], ["W", 0.8404, 0.0226, 0.0533], ["Se", 0.5074, 0.6893, 0.9903], ["Se", 0.5076, 0.69, 0.1167], ["W", 0.675, 0.1899, 0.0539], ["Se", 0.3421, 0.8571, 0.99], ["Se", 0.3403, 0.8557, 0.116], ["W", 0.8405, 0.5228, 0.0528], ["Se", 0.5081, 0.1902, 0.9914], ["Se", 0.5073, 0.1896, 0.1164], ["W", 0.0073, 0.858, 0.0517], ["Se", 0.6738, 0.5238, 0.991], ["Se", 0.6756, 0.524, 0.1166], ["W", 0.0079, 0.3567, 0.0542], ["Se", 0.6742, 0.0234, 0.9906], ["Se", 0.6741, 0.0225, 0.1164], ["O", 0.4792, 0.3598, 0.5431], ["O", 0.477, 0.6046, 0.543], ["O", 0.9543, 0.2038, 0.3719], ["O", 0.4956, 0.3659, 0.8238], ["O", 0.9149, 0.7541, 0.3814], ["O", 0.4638, 0.4774, 0.6454], ["O", 0.5422, 0.5028, 0.3771], ["O", 0.1928, 0.4441, 0.5473], ["Y", 0.4661, 0.6671, 0.6758], ["O", 0.7536, 0.1048, 0.6326], ["O", 0.6981, 0.7844, 0.3401], ["Al", 0.5181, 0.526, 0.8138], ["O", 0.6828, 0.2539, 0.2667], ["O", 0.2873, 0.1369, 0.4552], ["Al", 0.5682, 0.3833, 0.3449], ["O", 0.2647, 0.0837, 0.8], ["Y", 0.1071, 0.9577, 0.618], ["O", 0.4912, 0.8782, 0.5725], ["Al", 0.5244, 0.5022, 0.5829], ["Al", 0.5695, 0.7814, 0.5613], ["O", 0.8591, 0.2889, 0.8057], ["Al", 0.7693, 0.4349, 0.5869], ["Al", 0.0615, 0.6104, 0.7822], ["Al", 0.3383, 0.877, 0.5706], ["O", 0.9534, 0.7644, 0.575], ["O", 0.056, 0.7345, 0.4686], ["Al", 0.631, 0.0908, 0.6797], ["O", 0.879, 0.7101, 0.2768], ["O", 0.5406, 0.8924, 0.682], ["O", 0.3348, 0.167, 0.6203], ["O", 0.9274, 0.3649, 0.3052], ["O", 0.1247, 0.7222, 0.3033], ["Al", 0.4355, 0.2177, 0.7905], ["Al", 0.7614, 0.8674, 0.4695], ["Al", 0.0145, 0.3109, 0.7768], ["Al", 0.2248, 0.7479, 0.4682], ["Al", 0.8522, 0.7925, 0.3275], ["O", 0.2913, 0.626, 0.4632], ["Al", 0.586, 0.6677, 0.3844], ["O", 0.6181, 0.4603, 0.2805], ["O", 0.0097, 0.9253, 0.7816], ["Al", 0.0473, 0.7665, 0.2579], ["O", 0.7543, 0.2918, 0.6857], ["Al", 0.4998, 0.4346, 0.7054], ["Al", 0.241, 0.8246, 0.3471], ["O", 0.618, 0.968, 0.8151], ["O", 0.8941, 0.3457, 0.4305], ["O", 0.4194, 0.0583, 0.5461], ["O", 0.1666, 0.7825, 0.7622], ["Y", 0.0346, 0.2282, 0.5567], ["O", 0.6617, 0.2177, 0.4789], ["O", 0.9901, 0.3456, 0.6124], ["O", 0.4224, 0.2649, 0.7249], ["O", 0.874, 0.5383, 0.6397], ["O", 0.07, 0.0432, 0.8818], ["Y", 0.5721, 0.4636, 0.4612], ["O", 0.8972, 0.4627, 0.545], ["O", 0.984, 0.2714, 0.7136], ["Al", 0.8347, 0.355, 0.4926], ["Al", 0.9322, 0.0978, 0.319], ["O", 0.4186, 0.9206, 0.3463], ["Y", 0.615, 0.9343, 0.3617], ["Y", 0.0537, 0.9663, 0.409], ["Al", 0.0636, 0.3468, 0.3315], ["O", 0.585, 0.2062, 0.7961], ["O", 0.9704, 0.97, 0.3274], ["Al", 0.7669, 0.2151, 0.3155], ["Al", 0.2994, 0.0283, 0.4969], ["Al", 0.7993, 0.4592, 0.6989], ["Al", 0.5919, 0.887, 0.7502], ["O", 0.0892, 0.2247, 0.8022], ["O", 0.1985, 0.4733, 0.3609], ["O", 0.3349, 0.9267, 0.4575], ["O", 0.9193, 0.8787, 0.4785], ["O", 0.1419, 0.9419, 0.2422], ["Al", 0.8888, 0.2632, 0.6633], ["O", 0.1937, 0.7029, 0.3976], ["Al", 0.3219, 0.5215, 0.5035], ["O", 0.1854, 0.1842, 0.3792], ["O", 0.2759, 0.6456, 0.653], ["Al", 0.913, 0.1873, 0.4391], ["O", 0.147, 0.5112, 0.7807], ["Al", 0.7015, 0.1486, 0.7932], ["O", 0.9843, 0.0564, 0.61], ["O", 0.066, 0.1975, 0.4673], ["Al", 0.7107, 0.3079, 0.4136], ["Al", 0.2908, 0.6148, 0.3957], ["Al", 0.8397, 0.674, 0.6218], ["O", 0.7568, 0.4319, 0.3554], ["O", 0.4304, 0.2229, 0.3219], ["O", 0.6923, 0.8154, 0.7312], ["O", 0.7136, 0.3834, 0.9006], ["O", 0.6963, 0.611, 0.8126], ["O", 0.8675, 0.2112, 0.5112], ["Y", 0.7948, 0.9361, 0.6557], ["O", 0.65, 0.699, 0.4474], ["O", 0.6987, 0.5489, 0.5862], ["O", 0.1553, 0.9633, 0.5337], ["O", 0.4695, 0.068, 0.6839], ["O", 0.9928, 0.6198, 0.2177], ["O", 0.2283, 0.7344, 0.5359], ["Al", 0.3619, 0.132, 0.6813], ["Al", 0.1612, 0.9354, 0.7626], ["O", 0.696, 0.9028, 0.5237], ["O", 0.6757, 0.5062, 0.7096], ["O", 0.7823, 0.0019, 0.4284], ["O", 0.5492, 0.3021, 0.4094], ["Y", 0.8232, 0.736, 0.7529], ["Y", 0.2155, 0.1324, 0.3061], ["Y", 0.3158, 0.8354, 0.6931], ["O", 0.4418, 0.5213, 0.7464], ["O", 0.7763, 0.4701, 0.4573], ["Al", 0.2282, 0.2535, 0.4397], ["O", 0.2089, 0.9608, 0.3591], ["O", 0.9773, 0.5929, 0.8407], ["Y", 0.8246, 0.4816, 0.2742], ["O", 0.0799, 0.2283, 0.2893], ["O", 0.8892, 0.7977, 0.6687], ["O", 0.6374, 0.2666, 0.588], ["O", 0.6366, 0.7564, 0.6175], ["Al", 0.3312, 0.5833, 0.7848], ["O", 0.2081, 0.9905, 0.7001], ["O", 0.4151, 0.7439, 0.7544], ["O", 0.2384, 0.8592, 0.6222], ["O", 0.7684, 0.0622, 0.3025], ["O", 0.6619, 0.1605, 0.3713], ["Al", 0.0058, 0.815, 0.5136], ["O", 0.9063, 0.5505, 0.7491], ["O", 0.3472, 0.4151, 0.4618], ["Y", 0.1155, 0.5572, 0.5918], ["O", 0.7006, 0.0685, 0.7365], ["O", 0.4127, 0.5788, 0.8386], ["Y", 0.4199, 0.0909, 0.3894], ["Y", 0.6544, 0.0877, 0.5418], ["Y", 0.9454, 0.5932, 0.4044], ["O", 0.4624, 0.7148, 0.3806], ["Al", 0.0995, 0.0856, 0.8187], ["Al", 0.4668, 0.2194, 0.5759], ["Y", 0.7404, 0.4324, 0.8249], ["H", 0.6151, 0.542, 0.2755], ["H", 0.1493, 0.966, 0.2067], ["H", 0.0596, 0.5989, 0.2055], ["H", 0.5868, 0.2209, 0.2703], ["H", 0.0586, 0.1064, 0.9021], ["H", 0.5769, 0.9241, 0.8464], ["H", 0.0163, 0.6084, 0.8738], ["H", 0.6219, 0.3306, 0.9122]]}, "structure_after_r2scan": {"lattice_angstrom": [[11.424, 0.0, 0.0], [-5.712, 9.894, 0.0], [0.0, 0.0, 26.449]], "sites_fractional": [["W", 0.1996, 0.7222, 0.0511], ["Se", 0.8664, 0.388, 0.9887], ["Se", 0.8656, 0.3892, 0.1154], ["W", 0.365, 0.0541, 0.0526], ["Se", 0.032, 0.7216, 0.9877], ["Se", 0.0331, 0.7246, 0.1127], ["W", 0.1998, 0.2224, 0.052], ["Se", 0.8639, 0.888, 0.9881], ["Se", 0.8664, 0.8888, 0.1149], ["W", 0.3657, 0.5551, 0.0521], ["Se", 0.0325, 0.2223, 0.9892], ["Se", 0.0319, 0.2212, 0.1151], ["W", 0.5323, 0.8884, 0.052], ["Se", 0.1988, 0.5541, 0.9886], ["Se", 0.1988, 0.5562, 0.115], ["W", 0.5323, 0.3892, 0.0524], ["Se", 0.2011, 0.0566, 0.9886], ["Se", 0.1978, 0.0546, 0.1149], ["W", 0.699, 0.7221, 0.0522], ["Se", 0.3661, 0.3889, 0.9887], ["Se", 0.3656, 0.3889, 0.1154], ["W", 0.8651, 0.0544, 0.0518], ["Se", 0.5323, 0.7216, 0.9888], ["Se", 0.5323, 0.7219, 0.1153], ["W", 0.7001, 0.2223, 0.0522], ["Se", 0.3665, 0.8894, 0.9886], ["Se", 0.3648, 0.887, 0.1152], ["W", 0.8654, 0.5545, 0.0514], ["Se", 0.5311, 0.2203, 0.9901], ["Se", 0.5327, 0.2221, 0.1155], ["W", 0.0321, 0.89, 0.0506], ["Se", 0.6985, 0.5558, 0.989], ["Se", 0.7002, 0.5556, 0.1153], ["W", 0.032, 0.3887, 0.0523], ["Se", 0.6988, 0.0554, 0.9888], ["Se", 0.6992, 0.055, 0.1152], ["O", 0.4708, 0.3503, 0.5437], ["O", 0.4703, 0.5961, 0.5435], ["O", 0.9491, 0.1975, 0.3719], ["O", 0.4909, 0.3576, 0.8238], ["O", 0.9086, 0.7464, 0.3818], ["O", 0.4579, 0.4679, 0.646], ["O", 0.5374, 0.4966, 0.3778], ["O", 0.1864, 0.4356, 0.5471], ["Y", 0.4601, 0.658, 0.6762], ["O", 0.7478, 0.0958, 0.6334], ["O", 0.6915, 0.7776, 0.3408], ["Al", 0.5134, 0.5179, 0.8145], ["O", 0.6761, 0.248, 0.2674], ["O", 0.2809, 0.1292, 0.4557], ["Al", 0.5624, 0.3767, 0.3453], ["O", 0.2597, 0.074, 0.8008], ["Y", 0.1005, 0.9476, 0.6187], ["O", 0.4851, 0.8696, 0.573], ["Al", 0.5173, 0.4929, 0.5833], ["Al", 0.5641, 0.7734, 0.5618], ["O", 0.8539, 0.2788, 0.8066], ["Al", 0.763, 0.4261, 0.5875], ["Al", 0.056, 0.601, 0.7828], ["Al", 0.3321, 0.8681, 0.5708], ["O", 0.946, 0.7557, 0.5753], ["O", 0.0489, 0.7252, 0.4692], ["Al", 0.6248, 0.0817, 0.6803], ["O", 0.8722, 0.703, 0.2776], ["O", 0.5348, 0.8832, 0.6828], ["O", 0.328, 0.1571, 0.6208], ["O", 0.9213, 0.3588, 0.3055], ["O", 0.119, 0.7161, 0.302], ["Al", 0.4304, 0.2084, 0.7912], ["Al", 0.7559, 0.8606, 0.4697], ["Al", 0.0087, 0.3011, 0.7774], ["Al", 0.218, 0.7396, 0.4682], ["Al", 0.8454, 0.7853, 0.3281], ["O", 0.2824, 0.6165, 0.463], ["Al", 0.5794, 0.6609, 0.3851], ["O", 0.6132, 0.4549, 0.2813], ["O", 0.0047, 0.9166, 0.7822], ["Al", 0.0395, 0.76, 0.2573], ["O", 0.7489, 0.283, 0.6861], ["Al", 0.4933, 0.4248, 0.7061], ["Al", 0.2338, 0.8171, 0.3464], ["O", 0.6147, 0.9582, 0.8163], ["O", 0.8878, 0.3375, 0.431], ["O", 0.4131, 0.0494, 0.5464], ["O", 0.1608, 0.7724, 0.7624], ["Y", 0.0292, 0.2193, 0.5569], ["O", 0.6552, 0.2083, 0.4789], ["O", 0.9852, 0.3365, 0.6128], ["O", 0.4166, 0.2551, 0.7256], ["O", 0.8673, 0.5303, 0.6403], ["O", 0.0638, 0.036, 0.8822], ["Y", 0.5665, 0.4568, 0.4614], ["O", 0.8906, 0.4528, 0.5456], ["O", 0.9774, 0.2611, 0.7142], ["Al", 0.8278, 0.3458, 0.4931], ["Al", 0.9258, 0.0906, 0.3191], ["O", 0.4117, 0.913, 0.3464], ["Y", 0.6082, 0.9271, 0.3613], ["Y", 0.0476, 0.9595, 0.409], ["Al", 0.0576, 0.3399, 0.3313], ["O", 0.5794, 0.1961, 0.7973], ["O", 0.9637, 0.9628, 0.3281], ["Al", 0.761, 0.2087, 0.3157], ["Al", 0.2931, 0.0203, 0.4972], ["Al", 0.7932, 0.4501, 0.6993], ["Al", 0.5865, 0.878, 0.7511], ["O", 0.0855, 0.2164, 0.8022], ["O", 0.193, 0.4673, 0.3602], ["O", 0.3282, 0.9185, 0.4577], ["O", 0.9139, 0.8717, 0.4788], ["O", 0.1332, 0.9359, 0.2424], ["Al", 0.8836, 0.2544, 0.6636], ["O", 0.1867, 0.696, 0.3973], ["Al", 0.3157, 0.5137, 0.5034], ["O", 0.1796, 0.176, 0.3794], ["O", 0.2706, 0.6375, 0.653], ["Al", 0.9073, 0.18, 0.439], ["O", 0.1412, 0.5015, 0.7809], ["Al", 0.6959, 0.1384, 0.7945], ["O", 0.9784, 0.0474, 0.6109], ["O", 0.0601, 0.1903, 0.4672], ["Al", 0.7039, 0.2999, 0.4142], ["Al", 0.2839, 0.608, 0.3955], ["Al", 0.8324, 0.6655, 0.6221], ["O", 0.7505, 0.4246, 0.356], ["O", 0.4247, 0.2166, 0.3222], ["O", 0.6886, 0.8081, 0.7319], ["O", 0.7106, 0.3875, 0.901], ["O", 0.6914, 0.6024, 0.8126], ["O", 0.8614, 0.2025, 0.5116], ["Y", 0.7899, 0.928, 0.6565], ["O", 0.6439, 0.6918, 0.448], ["O", 0.6917, 0.5395, 0.5866], ["O", 0.1493, 0.9539, 0.5342], ["O", 0.4635, 0.0592, 0.6836], ["O", 0.983, 0.6138, 0.2167], ["O", 0.222, 0.7256, 0.5361], ["Al", 0.3554, 0.1226, 0.6818], ["Al", 0.1557, 0.9255, 0.7634], ["O", 0.69, 0.8951, 0.524], ["O", 0.6692, 0.4958, 0.7106], ["O", 0.777, 0.9948, 0.4284], ["O", 0.5428, 0.2947, 0.4099], ["Y", 0.8184, 0.7283, 0.7536], ["Y", 0.2092, 0.1256, 0.3057], ["Y", 0.3106, 0.8266, 0.6932], ["O", 0.4357, 0.5119, 0.7469], ["O", 0.7692, 0.4615, 0.4581], ["Al", 0.2223, 0.2459, 0.4399], ["O", 0.202, 0.9531, 0.3591], ["O", 0.972, 0.5847, 0.8409], ["Y", 0.819, 0.4756, 0.2746], ["O", 0.0737, 0.221, 0.2895], ["O", 0.8836, 0.7889, 0.6694], ["O", 0.6306, 0.258, 0.5886], ["O", 0.6314, 0.7488, 0.618], ["Al", 0.3252, 0.5737, 0.7854], ["O", 0.2022, 0.9808, 0.7009], ["O", 0.4094, 0.7341, 0.7549], ["O", 0.2326, 0.8505, 0.6224], ["O", 0.7625, 0.0559, 0.3026], ["O", 0.6563, 0.1538, 0.3715], ["Al", 0.9992, 0.8069, 0.514], ["O", 0.9005, 0.5404, 0.7496], ["O", 0.3416, 0.4075, 0.462], ["Y", 0.1101, 0.5481, 0.5918], ["O", 0.6931, 0.0595, 0.7375], ["O", 0.4072, 0.5699, 0.8391], ["Y", 0.4129, 0.0836, 0.3892], ["Y", 0.6488, 0.0791, 0.5421], ["Y", 0.9378, 0.5847, 0.405], ["O", 0.4559, 0.708, 0.3815], ["Al", 0.0952, 0.0772, 0.819], ["Al", 0.4598, 0.21, 0.5763], ["Y", 0.7353, 0.4251, 0.8245], ["H", 0.6074, 0.5349, 0.2757], ["H", 0.1412, 0.9621, 0.2073], ["H", 0.0518, 0.5947, 0.2054], ["H", 0.58, 0.2144, 0.2706], ["H", 0.0545, 0.1021, 0.9014], ["H", 0.5749, 0.9146, 0.8478], ["H", 0.0098, 0.6034, 0.8743], ["H", 0.6181, 0.3526, 0.9111]]}, "definitions": "The barrier for holes is the channel's valence edge less the insulator's, and that for electrons is the insulator's conduction edge less the channel's. By our own rule, the glass's valence edge passes over one filled level for every 20 anions, which in oxides usually puts it 0.2 to 0.7 eV under the highest, and with nitrogen can put it further. Its conduction edge passes over up to as many empty levels that are spread over fewer than ten atoms.", "run_times": ["r²SCAN and HSE06 on the channel in our DFT code, 2 runs (3 to 12 atoms): 24 to 45 s each on 16 vCPUs (AMD EPYC, Intel Xeon).", "melt, quench and vibrations of the glass with PET-MAD, 6 runs (115 atoms): 1,015 to 2,264 s each on 4 vCPUs (AMD EPYC, Intel Xeon).", "r²SCAN relaxation of the glass in our DFT code, 6 runs (115 atoms): 102 to 998 s each on 16 vCPUs (AMD EPYC, Intel Xeon).", "levels of the glass in our DFT code, once with HSE06 and twice with dielectric-dependent PBE0, 6 runs (115 atoms): 194 to 282 s each on 16 vCPUs (AMD EPYC, Intel Xeon).", "melt and quench of the film with PET-MAD, 16 runs (147 atoms): 1,697 to 2,931 s each on 4 vCPUs (AMD EPYC).", "relaxation of the sheet on the film with PET-MAD and D3, 16 runs (183 atoms): 533 to 839 s each on 4 vCPUs (AMD EPYC).", "r²SCAN+rVV10 relaxation of the stack in our DFT code, 16 runs (183 atoms): 62 to 148 s each on 16 vCPUs (AMD EPYC, Intel Xeon)."]}